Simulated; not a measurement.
{"step": "Al(CH3)Br* → AlBr* + CH3*", "face": "Al₃Ti(110)", "about": "Part of a network of reactions for the thermal atomic layer deposition of Al3Ti on itself. The slab was cut from the crystal at rev-vdW-DF2's lattice (a = 3.833, c = 8.610 Å), and is 8.1 Å thick, with its lowest 57% of atoms held and Al outermost. In rev-vdW-DF2 it had the lowest surface energy of 23 endings of 9 low-index faces that aren't polar, each in its smallest cell, at chemical potentials midway between those of the film's equilibria with its two neighbouring solids. In rev-vdW-DF2's tests of this slab with Cl, CO and an adatom, a finer k-mesh than the energies' moved an energy of adsorption by up to 0.03 eV (1.9%), a wider cell (where the site was the same) by 0.007 eV (0.5%), and more held layers by 0.07 eV (4.5%), where the percentages are of those energies' mean size.", "method": "Plane-wave PAW DFT in our DFT code. rev-vdW-DF2 made the structures and vibrations, from starts that learned potentials proposed, and r²SCAN+rVV10, optB88-vdW and RPBE are single points on those structures. optB88-vdW is close kin to rev-vdW-DF2, so their agreement shows little, and RPBE has no dispersion, so it binds large fragments too weakly. A star marks what is adsorbed. Each fragment is alone in its cell on a clean face, where a film that grows is crowded and rough. Energies are electronic, with no zero-point energy unless they say so. The slab is Al66Ti18, with its lowest 48 atoms held, in a cell of 1.40 nm² by 25 Å, with a dipole correction. Its k-mesh is 2×2 shifted for structures and 3×3 shifted for energies, which are extrapolated from a Gaussian smearing of 0.2 eV. Each energy had a search for lower electronic states. rev-vdW-DF2's also tested for a magnet, and the other methods have spin only where it found one. Wavenumbers are with the slab held still, so by the reduced mass the stretch of a bond to one of its atoms is too low, by up to about half where that atom is much the lighter. Reactants and products are each at their lowest found, and apart, from runs that aren't among those timed here. Atoms count as bonded within 1.22 times the sum of their covalent radii plus 0.1 Å, and hollows of different stacking aren't told apart.", "search": "The learned potential PET-MAD began 18 scans and 40 guesses with the bonds half made, and refined the lowest, which it also tried at 24 other places. Another learned potential climbed from 32 copies of the lowest tops. DFT tried 2 of the lowest paths, and a lower one may exist. Moves between sites and conformers are taken to be faster than the step. One calculator jumped between all these structures, which is the likely cause of any warning on its trajectory's energy.", "known_errors": ["Against 15 barriers of small molecules on Ru, Rh, Ir and NiAl, derived from measurements (three are those of functionals that match molecular beams, one of them RPBE), the mean absolute error was 0.41 eV (46% of the mean size) in rev-vdW-DF2, 0.50 (55%) in r²SCAN+rVV10, 0.35 (39%) in optB88-vdW and 0.16 (18%) in RPBE. On average rev-vdW-DF2 put the 7 from the gas 0.56 eV (77%) too low, the 5 splittings on the surface 0.29 eV (31%) too low and the 3 recombinations 0.28 eV (22%) too high. In rev-vdW-DF2, 29 differences between them of over 0.2 eV (0.87 on average) were 58% off, and 86% had the right sign. So rev-vdW-DF2 missed our pass mark (0.2 eV and 25%, with differences under 50% off and 85% right in sign). RPBE met it. Trends between faces are barely tested. No measured case had a halogen, a precursor or a large ligand, or was on Mo or a silicide.", "In all 26 whole reactions that were checked against tabulated enthalpies (of metal halides, carbonyls and RuO₄), all four methods put the way from the gaseous precursor to the film too far uphill, by a mean 1.6 to 1.9 eV a molecule (47% to 57% of the mean size). Their spread doesn't show this error, and how it's shared among the steps is unknown.", "A random 162 steps were searched again on PET-MAD alone, about three times as hard and from another seed. In rev-vdW-DF2 its top was over 0.1 eV lower (about 14% of a typical barrier) in 24, and that much higher in 11. Only 10 of the lower ones were converged saddles that lead to the products, and those were at most 0.5 eV lower.", "As a test of the program alone, VASP made r²SCAN+rVV10 single points on the same structures for 1099 steps of smaller fragments without spin. Its barriers differed from our DFT code's by a mean 0.004 eV (0.6% of their mean size), and by at most 0.03."], "outcome": "The top is a saddle that was converged on DFT's forces, with a negative curvature along its mode. DFT relaxations from its two sides gave the structures before and after it. Those could stop at 0.05 eV/Å, so either may be a shelf and no true minimum.", "top_above_the_reactants_eV": {"rev-vdW-DF2": 0.45, "r²SCAN+rVV10": 0.45, "optB88-vdW": 0.46, "RPBE": 0.46, "range": "0.01 eV, 2% of their mean size (0.01 eV without RPBE)"}, "reaction_energy_eV": {"rev-vdW-DF2": 0.51, "r²SCAN+rVV10": 0.56, "optB88-vdW": 0.49, "RPBE": 0.4, "range": "0.16 eV, 33% of their mean size (0.07 eV without RPBE)", "signs": "agree"}, "rates": {"about": "By transition-state theory, at kT/h over the highest in free energy of the top and the two sides, with no tunnelling, diffusion or count of equivalent paths. Where two fragments meet, a constant is per site, and is to be multiplied by both coverages. The adsorbate's atoms vibrate harmonically on a rigid slab, with imaginary modes and those under 50 cm⁻¹ raised to that, which understates the entropy of what is loosely bound.", "°C": [200, 300, 400], "forward": {"rev-vdW-DF2_zero_point_change_to_the_top_eV": -0.01, "rev-vdW-DF2_prefactor_over_the_top_at_300_°C_per_s": "1.5e+12", "log10_rate_constant_per_s": {"rev-vdW-DF2": [7.5, 8.3, 8.9], "r²SCAN+rVV10": [7.5, 8.3, 8.9], "optB88-vdW": [7.5, 8.3, 8.9], "RPBE": [7.4, 8.3, 8.9], "range": [0.1, 0.0, 0.0], "range_without_RPBE": [0.0, 0.0, 0.0]}}, "backward": {"rev-vdW-DF2_zero_point_change_to_the_top_eV": 0.0, "rev-vdW-DF2_prefactor_over_the_top_at_300_°C_per_s": "5.0e+11", "log10_rate_constant_per_s": {"rev-vdW-DF2": [12.4, 12.3, 12.2], "r²SCAN+rVV10": [12.9, 12.7, 12.6], "optB88-vdW": [12.1, 12.1, 12.0], "RPBE": [11.2, 11.3, 11.3], "range": [1.7, 1.4, 1.3], "range_without_RPBE": [0.8, 0.6, 0.6]}}}, "in_rev-vdW-DF2": {"apart": {"Al(CH3)Br*": "Al to 4 Al and 1 Ti; Br to 1 Al", "AlBr*": "Al to 4 Al and 1 Ti", "CH3*": "C to 1 Al"}, "along_the_path": {"before": {"eV_against_the_top_on_the_structures_mesh": -0.44, "parting_Al1–C3_Å": 1.98, "bonded": "Al to 4 Al and 1 Ti; Br to 1 Al"}, "top": {"eV_against_the_top_on_the_structures_mesh": 0.0, "parting_Al1–C3_Å": 2.57, "bonded": "Al to 4 Al and 1 Ti; C to 1 Al"}, "after": {"eV_against_the_top_on_the_structures_mesh": -0.04, "parting_Al1–C3_Å": 3.12, "bonded": "Al to 4 Al and 1 Ti; C to 1 Al"}}, "at_the_top": {"bonds_to_the_slab_Å": {"Al1–Ti(s)": [2.56], "Al1–Al(s)": [2.72, 2.84, 2.96, 3.02], "C3–Al(s)": [2.08]}, "own_bonds_Å": {"Al1–Br2": 2.31, "C3–H4": 1.1, "C3–H5": 1.1, "C3–H6": 1.11}, "bader_charge_e": -0.86, "bader_charges_e": {"Al1": 0.67, "Br2": -0.77, "C3": -0.81, "H4": 0.01, "H5": 0.01, "H6": 0.03}, "work_function_eV": {"clean": 4.3, "with_it": 4.48}, "d_band_centre_of_the_bonded_atoms_when_clean_eV": 1.23, "largest_move_of_a_slab_atom_Å": 0.26, "wavenumbers_cm-1": "76i 21 51 97 112 136 153 203 400 428 538 626 1179 1382 1396 2897 2957 2989", "structure_Å": "Al1 0.00 0.00 1.26; Br2 -0.68 0.78 3.32; C3 1.33 -1.94 2.30; H4 0.39 -1.95 2.89; H5 2.02 -1.22 2.76; H6 1.77 -2.94 2.47; Ti(s) -0.07 0.14 -1.29; Al(s) -1.46 -2.04 -0.07; Al(s) 1.33 2.31 -0.02; Al(s) 1.37 -2.11 0.23; Al(s) -1.44 2.31 -0.04"}}, "notes": ["In rev-vdW-DF2, r²SCAN+rVV10, optB88-vdW the top lies below the reactants or the products, so the barrier is only the rise to the higher of those."], "run_times": ["a search for a fragment's poses with the learned potential PET-MAD (90 atoms): 453 s on 16 vCPUs (AMD EPYC).", "a search for a step's saddles with the learned potential PET-MAD (90 atoms): 813 s on 16 vCPUs (AMD EPYC).", "rev-vdW-DF2 search for a saddle and its ends in our DFT code, with the learned potential PET-MAD choosing the steps, 2 runs (90 atoms): 249 to 379 s each on 16 vCPUs (AMD EPYC).", "rev-vdW-DF2 relaxation of a slab in our DFT code (84 atoms): 22 s on 16 vCPUs (AMD EPYC).", "rev-vdW-DF2 single point on a slab in our DFT code, with a search for lower electronic states, 3 runs (84 to 90 atoms): 16 to 228 s each on 16 vCPUs (AMD EPYC).", "r²SCAN+rVV10 single point on a slab in our DFT code, with a search for lower electronic states, 2 runs (84 to 90 atoms): 87 to 116 s each on 16 vCPUs (AMD EPYC).", "optB88-vdW single point on a slab in our DFT code, with a search for lower electronic states, 2 runs (84 to 90 atoms): 23 to 44 s each on 16 vCPUs (AMD EPYC).", "RPBE single point on a slab in our DFT code, with a search for lower electronic states, 2 runs (84 to 90 atoms): 21 to 33 s each on 16 vCPUs (AMD EPYC).", "searches for saddles and their ends with a learned potential, and not DFT (90 atoms): 28 s on one shared H100.", "rev-vdW-DF2 force constants of an adsorbate by finite differences in our DFT code (90 atoms): 1,501 s on 16 vCPUs (Intel Xeon)."]}